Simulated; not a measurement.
{"formula": "Rb2NaInI4", "space_group": "P2/m", "property": "effective masses", "method": {"name": "r²SCAN+rVV10 without spin–orbit coupling or phonons, as the bare bands' conductivity masses, averaged over each edge's carriers at 300 K", "program": "The DFT code and BoltzTraP2 26.3.1", "known_error": "In our tests against HSE06 with spin–orbit coupling, r²SCAN's mean masses were 8% off for the electrons of 12 semiconductors and 13% off for the holes of nine, which were mostly too light."}, "notes": ["A carrier's mass is the harmonic mean over directions.", "The distance to the next band is the least at one k-point, among the states within 0.1 eV of the edge.", "Spin–orbit coupling on its heavy atoms can change the masses markedly.", "Coordinates of k are in the reciprocal axes of the conventional cell.", "The remaining notes are on the crystal's structure and ground state.", "The gap of a halide in r²SCAN+rVV10 is typically 25 to 35% too narrow, by our tests."], "structure": {"cell": {"a": 8.558, "b": 4.914, "c": 8.619, "beta": 109.07}, "sites": [["Rb", "1a", 0, 0, 0], ["Rb", "1f", 0, 0.5, 0.5], ["Na", "1e", 0.5, 0.5, 0], ["In", "1g", 0.5, 0, 0.5], ["I", "2m", 0.2783, 0, 0.7702], ["I", "2n", 0.2723, 0.5, 0.2446]], "relaxed_in": "r²SCAN+rVV10", "starting_structure": "a calculated one from the Alexandria database"}, "values": {"electron_mass_mₑ": 0.59, "electron_masses_by_direction_mₑ": {"along b": 0.38, "at 4° from c": 0.5, "at 4° from the normal to the bc plane": 2.3}, "electron_density_of_states_mass_mₑ": 0.7, "effective_density_of_conduction_states_at_300_K_per_cm3": 1.5e+19, "conduction_bottom_at": "zone-boundary point k = (0.5, 0, 0)", "distance_to_the_next_conduction_band_eV": 0.71, "hole_mass_mₑ": 1.9, "hole_masses_by_direction_mₑ": {"at 8° from the normal to the ab plane": 0.95, "along b": 3.0, "at 8° from a": 5.0}, "hole_density_of_states_mass_mₑ": 2.4, "effective_density_of_valence_states_at_300_K_per_cm3": 9.6e+19, "valence_top_at": "zone-boundary point k = (0, 0, 0.5)", "distance_to_the_next_valence_band_eV": 1.23}, "ground_state": {"method": "r²SCAN+rVV10", "program": "dft", "energy_above_hull_meV_per_atom": 38, "magnetic_order": "none"}, "run_times": {"this_property": ["r²SCAN+rVV10 single point with band energies, 6 runs (8 atoms, 32 k-points): from 6 s (bands at 46 k-points) to 22 s (bands at 261 k-points) on 16 vCPUs, summing to 71 s.", "BoltzTraP2, band interpolation and Boltzmann transport (8 atoms, 3 bands, 704 irreducible k-points): 21 s on 4 vCPUs (AMD EPYC).", "Together these used 20 vCPU-minutes."]}}